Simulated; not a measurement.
{"title": "A matched pair for the selective deposition of Al₂O₃: Al(iBu)₃, with no inhibitor, on Cu(111) and on SiO₂", "precursor": "Al(iBu)₃ [triisobutylaluminium]", "series": ["Selective deposition: Al(iBu)₃ [triisobutylaluminium], with no inhibitor, on two surfaces. The first is each member in turn, and the second is amorphous SiO₂ with 4.1 OH per nm²", "Selective deposition: each precursor, with no inhibitor, on two surfaces. The first is bare Cu(111), and the second is amorphous SiO₂ with 4.1 OH per nm²"], "method": "Plane-wave PAW DFT, on periodic slabs. Learned potentials quenched any glass and proposed the poses and paths, and r²SCAN+rVV10 refined the lowest, so it gives the structures, bond lengths and charges. The other functionals' energies are single points on those structures, with hybrids only where the slab has a gap. A lower pose or path may exist, and only a few sorts of first reaction were searched.", "known_errors": "Such calculations failed our test of whether they predict a measured selectivity. A kinetic rule, which we fixed beforehand, turned their energies into a call of growth on one surface, on the other, or with no selectivity. It was right for 22 of 50 published cases (44%), where always saying “no selectivity” is right for 25. Of the 25 selective cases it got 6 and had 3 backwards, and it called 9 of the other 25 selective. Where all the functionals agreed it was right for 19 of 38. On 24 further cases it got 11, as does that same guess. This tests the slabs, the energies and that rule together, and says nothing of any one energy's accuracy. The simpler comparisons of rates that are given here weren't tested themselves, and neither they nor the methods' agreement should be read as a forecast of whether or where a film grows. Each surface is one small, ideal patch, which is taken to stay as it is. A rate is that of the most reactive site that was found, however scarce, so a face with few such sites can seem as reactive as one with many. Steps, grain boundaries, dirt, later reactions, the precursor's decomposition in the gas and the growth of nuclei are left out, so a ratio of first steps' rates isn't a film's selectivity. This method's transition states missed our check against measurements: r²SCAN+rVV10 put 18 of 19, mostly of small molecules on silicon and metals, lower against the gas than experiments do, and was off by 0.38 eV on average (76% of their mean size, or 3.7 decades in a rate at 250 °C), and rev-vdW-DF2 by 0.30 eV (59%). A second check judged r²SCAN+rVV10's mean errors by pass marks that we fixed beforehand. Its measurements are mostly of small molecules, and its desorptions mostly of weakly bound ones, near 200 K. The 55 free-energy barriers to desorption from metals were 22% off, mostly too high, which passes, but is no better than guessing one value for all (rev-vdW-DF2 was 30% off, mostly too low, and misses). Without Au and Ag r²SCAN+rVV10's error is 32%, which would miss. The 31 on bare oxides and graphite were 18% off, which passes (rev-vdW-DF2 was 29% off, and misses). The 20 prefactors of desorption were 1.5 decades off, mostly too high, which only just passes, but is no better than guessing one value for all. The 16 free-energy barriers to a first reaction on metals were 26% off, mostly too low, which misses (rev-vdW-DF2 was 26% off, mostly too low, and misses). The 14 free-energy barriers to a layer's decomposition on metals were 51% off, mostly too high, which misses, and is no better than guessing one value for all (rev-vdW-DF2 was 50% off, and misses). The worst was four times too high, in a perfect layer that left its fragments no free site, and 3 more layers gave no value. The 10 chances that a precursor reacts at a collision were 4.2 decades off, too high in 8, which misses, and is no better than guessing one value for all (rev-vdW-DF2 was 4.0 decades off, too high in 8, and misses). About half of those references are our estimates from the dose that saturates a face, whereas the calculation is for its best site. The 12 chances that H₂ or CH₄ reacts at a collision with a metal were 1.6 decades off, too high in 12, which passes (rev-vdW-DF2 was 1.0 decades off, too high in 10, and passes). The 43 full layers' densities were 27% off, which misses. On metals the outcome was right for 42 of 43 molecules that react on heating, and 18 of 27 that leave whole, which misses. Another 5 of its slowest cases hadn't ended. No rate was checked for a precursor of Mo, Ru or Hf, on a native oxide, or for any precursor on a layer. The SiO₂ slab isn't in its lowest form. The values here count from the slab as it was prepared, unless they say otherwise.", "definitions": "Energies are electronic ones, in eV, with no zero-point term. A binding energy, a top and a reaction energy count from the surface and the molecule apart, and are negative where they lie lower. A reaction's top is its highest saddle, or what stands in for one, and its products may lie higher still. Its barrier is that top above the whole molecule's bound state, as it's given. No barrier was searched between that state and the gas or a path's start, so the desorption barrier is taken as the binding's size. A reaction's values are those of the site where its path was followed, and its product may lie lower at another. A table of the fastest reaction's rates takes each method's own fastest at each temperature. A star marks what is bound to the surface, and ·H a molecule or ligand that has taken up a hydrogen.", "rates": {"about": "Rates are by transition-state theory, from each named method's energies on r²SCAN+rVV10's structures, with a value for each temperature. The spread is the range of the methods' logarithms. rev-vdW-DF2 and optB88-vdW are close kin, so their agreement shows little. Gases are ideal, with their translation, rigid rotation, symmetry number and spin. Calculated vibrations are r²SCAN+rVV10's harmonic ones, of the whole molecule and of the surface's light atoms that it engages. A small imaginary one counts as real, and any under 50 cm⁻¹ is raised to that. Estimated vibrations come from a rule of ours, which turns a gas's rigid motions into soft vibrations and is fitted to calculated ones, so their prefactors are only typical ones. On 919 calculated states, most of them outside that fit, it misses the free energy's thermal part by 12% on average (about 13-fold in a rate at 280 °C), and by far more with bulky ligands, so it's shifted to match a like calculated state where there is one. Every site is taken to cover 0.2 nm², to match the calculated one, to ignore its neighbours and to trap each molecule that strikes it while it's empty. Desorption follows from that by detailed balance. “At once” marks a constant over kT/h, about 10¹³ s⁻¹, where this theory fails and no spread is given. A reaction's rate is how fast an unreacted site is converted for good, if that were its only reaction. A product can fall back until its by-product leaves, or until a further step uses it up, which is assumed to take a second. Only the time that a site spends unreacted is counted, so a rate can exceed that step's. An H atom that splits off an arriving molecule on a metal is assumed not to return. The rate includes the wait for a molecule, so it can't exceed the collisions, and methods that all reach that limit may still differ on the barrier. Tunnelling, other conformers and a weakly bound molecule's free gliding are left out, so the spread isn't the whole error. These are single steps on an ideal face, and not rates of growth.", "celsius": [150, 250, 350], "pressures_Pa": {"precursor": 10}}, "surfaces": {"Cu(111)": {"is": "bare Cu(111)", "work_function_eV": {"r²SCAN+rVV10": 4.94}}, "SiO₂": {"is": "amorphous SiO₂ with 4.1 OH per nm²", "note": "This is one patch of 1.5 nm² of one glass, whose sites differ from each other and from other patches'. It has strained small rings, and hollows about 5 Å deep.", "slab's_band_edges_from_the_vacuum_eV": {"r²SCAN+rVV10": {"highest_filled": -8.15, "lowest_empty": -1.93}, "HSE06-D3(BJ)": {"highest_filled": -9.09, "lowest_empty": -1.75}}}}, "precursor_on_the_clean_surfaces": {"Cu(111)": {"cell": "1.48 nm², 108 atoms before the gas, 3×3 k-points and 510 eV", "whole_molecule": {"held_by": "3 bonds between its Al and the face's Cu", "shortest_distances_Å": {"its Al to the face's Cu": 2.73}, "its_most_stretched_bond": "Al–C, by 3%", "bader_charge_of_the_bound_molecule_e": 0.01, "binding_energy_eV": {"r²SCAN+rVV10": -1.83, "rev-vdW-DF2": -1.35, "optB88-vdW": -1.56, "spread": "0.48 eV (26%)"}, "vibrations": "calculated", "desorption": {"log10_prefactor_per_second_at_250_C": 18.6, "log10_rate_constant_per_second": {"r²SCAN+rVV10": [-3.7, 0.6, 3.5], "rev-vdW-DF2": [2.1, 5.3, 7.4], "optB88-vdW": [-0.4, 3.2, 5.7], "spread": [5.8, 4.7, 3.9]}}}, "fastest_reaction_by_r²SCAN+rVV10_at_250_C": {"equation": "Al(iBu)₃ → AlC₈H₁₈* + C₄H₈* + H*, in which further bonds part too", "doubts": ["Some of these results are doubtful; see the notes after them."], "sort": "scission of one of its C–H bonds", "lengths_at_its_top_Å": {"C–H, parting": 1.76}, "bader_charge_of_the_gas's_atoms_at_its_end_e": 0.2, "barrier_eV": {"r²SCAN+rVV10": 0.9, "rev-vdW-DF2": 0.9, "optB88-vdW": 0.95, "spread": "0.05 eV (6%)"}, "top_eV": {"rev-vdW-DF2": -0.46, "optB88-vdW": -0.61}, "vibrations": "calculated", "log10_prefactor_per_second_at_250_C": 12.4, "notes_on_the_results": {"doubts": ["By r²SCAN+rVV10 at 250 °C its H could return within a second, so its rate holds only if that H is carried off.", "Another proposed path, which might be lower, came to nothing in DFT.", "Bonds other than its own changed too, and the energies include that.", "Its reaction energy is that of a lower form of the product, to which no way was calculated."]}}, "log10_rate_of_the_fastest_reaction_per_site_per_second": {"r²SCAN+rVV10": [3.0, 4.1, 4.2], "rev-vdW-DF2": [3.1, 3.7, 2.9], "optB88-vdW": [2.5, 4.0, 3.9], "spread": [0.6, 0.4, 1.3]}, "other_reactions": [{"equation": "Al(iBu)₃ → Al(iBu)₂* + iBu*", "r²SCAN+rVV10": {"top_eV": -1.66}, "notes_on_the_results": {"doubts": ["At 250 °C its product mostly falls back."]}}]}, "SiO₂": {"cell": "1.45 nm², 101 atoms before the gas, 1×1 k-points and 540 eV", "whole_molecule": {"held_by": "1 bond between its Al and the face's O", "shortest_distances_Å": {"its Al to the face's O": 1.99}, "bader_charge_of_the_bound_molecule_e": 0.05, "binding_energy_eV": {"r²SCAN+rVV10": -1.5, "rev-vdW-DF2": -1.31, "optB88-vdW": -1.67, "HSE06-D3(BJ)": -1.55, "ωB97M-V": -1.51, "spread": "0.36 eV (24%)"}, "vibrations": "calculated", "desorption": {"log10_prefactor_per_second_at_250_C": 19.5, "log10_rate_constant_per_second": {"r²SCAN+rVV10": [2.7, 5.9, 8.1], "rev-vdW-DF2": [4.9, 7.7, 9.6], "optB88-vdW": [0.6, 4.2, 6.7], "HSE06-D3(BJ)": [2.0, 5.4, 7.6], "ωB97M-V": [2.5, 5.8, 7.9], "spread": [4.3, 3.5, 2.9]}}}, "fastest_reaction_by_r²SCAN+rVV10_at_250_C": {"equation": "O–H* + Al(iBu)₃ → O–Al(iBu)₂* + isobutane", "sort": "exchange of its iBu with the face's O–H", "lengths_at_its_top_Å": {"O–H, parting": 1.12, "Al–C, parting": 2.11, "H–C, forming": 1.51, "Al–O, forming": 1.93}, "barrier_eV": {"r²SCAN+rVV10": 0.38, "rev-vdW-DF2": 0.38, "optB88-vdW": 0.44, "HSE06-D3(BJ)": 0.45, "ωB97M-V": 0.57, "spread": "0.19 eV (50%)"}, "top_eV": {"r²SCAN+rVV10": -1.11, "optB88-vdW": -1.23, "HSE06-D3(BJ)": -1.1, "ωB97M-V": -0.94}, "reaction_energy_with_the_by_product_in_the_gas_eV": {"r²SCAN+rVV10": -2.65, "rev-vdW-DF2": -2.52, "optB88-vdW": -2.78, "HSE06-D3(BJ)": -2.7, "ωB97M-V": -2.64, "spread": "0.26 eV (10%)"}, "the_same_with_the_product_settled_to_a_lower_form_which_the_rates_do_not_use_eV": {"r²SCAN+rVV10": -2.78, "rev-vdW-DF2": -2.63, "optB88-vdW": -2.92, "HSE06-D3(BJ)": -2.82, "ωB97M-V": -2.76, "spread": "0.29 eV (10%)"}, "desorption_barrier_of_the_by_product_eV": {"r²SCAN+rVV10": 0.32, "rev-vdW-DF2": 0.31, "optB88-vdW": 0.43, "HSE06-D3(BJ)": 0.36, "ωB97M-V": 0.34, "spread": "0.12 eV (38%)"}, "vibrations": "calculated", "log10_prefactor_per_second_at_250_C": 11.7}, "log10_rate_of_the_fastest_reaction_per_site_per_second": {"r²SCAN+rVV10": [4.3, 4.2, 4.2], "rev-vdW-DF2": [4.3, 4.2, 3.8], "optB88-vdW": [4.3, 4.2, 4.2], "HSE06-D3(BJ)": [4.3, 4.2, 4.2], "ωB97M-V": [4.3, 4.2, 3.9], "spread": [0.0, 0.0, 0.4]}, "other_reactions": [{"equation": "Al(iBu)₃ → AlC₈H₁₈* + C₄H₉*", "doubts": ["Some of these results are doubtful; see the notes after them."], "r²SCAN+rVV10": {"top_eV": -0.25}, "notes_on_the_results": {"doubts": ["Its reaction energy is that of a lower form of the product, to which no way was calculated."]}}]}}, "comparison": {"about": "These are calculated steps on ideal slabs, and no forecast of whether or where a film grows, even where the methods agree. A rule that we built on such steps called 22 of 50 published cases of selective deposition rightly (44%), where always saying “no selectivity” gets 25. What follows comes from the same states as the rates above. The precursor's uptake is how often an empty site gains it for at least a second. Where the bound molecule stays that long, every collision is assumed to count, less any that a calculated saddle before that state turns back. Otherwise it's the collisions times the chance of its likeliest reaction that leaves its central atom there. It has a range where a product can fall back or carry that atom off, or where the whole molecule, if it ignored its neighbours, would fill most sites but leaves within a second, as the further step that uses that state up takes a second or no time. Where r²SCAN+rVV10 has a by-product leave within that second, its calculated exit is the further step, and gives no range.", "log10_of_the_precursor's_uptake_on_Cu(111)_over_that_on_SiO₂": {"r²SCAN+rVV10": [0.0, 0.0, 0.0], "rev-vdW-DF2": [0.0, -0.5, "-0.9 to 0.4"], "optB88-vdW": [0.0, 0.0, -0.3], "spread": [0.0, 0.5]}, "at_250_C": "By r²SCAN+rVV10, on Cu(111) the precursor is taken up by reacting (Al(iBu)₃ → AlC₈H₁₈* + C₄H₈* + H*, in which further bonds part too), at about 10^4 s⁻¹. On Cu(111) that holds only if the H that it loses doesn't return. On SiO₂ the precursor is taken up by reacting (O–H* + Al(iBu)₃ → O–Al(iBu)₂* + isobutane), at about 10^4 s⁻¹. Its calculated uptake is within tenfold on the two by all 3 methods. It's over 1 s⁻¹ on both by all 3 methods."}, "run_times": {"about": "Measured hours of all the calculations that this pair draws on, most of which other records share. A card is a GPU.", "programs": ["dft", "dft", "PET-MAD-S 1.6.0", "dft-python", "simple-dftd3 1.7"], "r²SCAN+rVV10": {"core_hours": 1628.53}, "rev-vdW-DF2": {"core_hours": 50.35}, "optB88-vdW": {"core_hours": 66.88}, "HSE06-D3(BJ)": {"core_hours": 15.15}, "ωB97M-V": {"core_hours": 45.94, "card_hours": 0.01}, "searches, and other runs": {"core_hours": 327.57, "card_hours": 0.05}}}